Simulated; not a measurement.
{"formula": "Tb2O2Se", "space_group": "P-3m1", "property": "orbital make-up of the electronic states", "method": {"name": "r²SCAN, with Löwdin's projections of the states", "program": "our DFT code", "known_error": "In our tests on 61 crystals, our DFT code and VASP agreed within 0.05 eV on a centre and 1 point on a share nine times in ten, but another choice of orbitals often changes a share by 10 to 60% of itself, and typically moves a centre by 0.1 eV, or by 0.3 for an early metal's d and 0.7 for a metal's p."}, "notes": ["Our DFT code projects the states on free atoms' orbitals, made orthogonal by Löwdin's method, and our own script averages over energy, so counts and shares are approximate.", "A shell's centre is the mean energy of the middle 80% of its filled states, over all its element's atoms, and its marks are the means around their 10% and 90% points. Its count includes its share of the bonds, so a formally empty shell has one too.", "What a shell has below the lowest energy that is counted, as in the 2s bands of N, O and F, is left out, so its count can be short.", "Energies are from the valence-band top, and states are counted down to −12 eV. A shell may have gaps between its marks, so its centre is a mean and needn't be a level. Weight in a distant band can pull a mark far out, and the centre too.", "The shares of the highest filled and the lowest empty state are means over any states that are degenerate with them. Those within 0.3 eV can differ, since a flatter band nearby can outweigh that state.", "The rest of the states lies in shells that aren't named, such as most elements' outer s, or in no orbital, as between the atoms. Most metals' empty p shells aren't projected on, so their neighbours' counts and shares take in part of that weight.", "The d shell of Tb is wide enough to take in part of the neighbours' states, so its weight in the filled states can be too high.", "These states are calculated without spin–orbit coupling, which would split Se 4p.", "The remaining notes are on the crystal's structure and ground state.", "Tb is calculated as trivalent, with its 4f electrons held in the core, so their moment and levels are left out. Its PAW file is pslibrary's, regenerated with an added f projector that was set by agreement with VASP.", "Tb's filled 4f level can really lie above the anions' bands, and narrow the gap greatly.", "The gap in r²SCAN is usually too narrow, unless a real 4f level lies inside it."], "structure": {"cell": {"a": 3.85, "c": 6.822}, "sites": [["Tb", "2d", "1/3", "2/3", 0.2907], ["O", "2d", "1/3", "2/3", 0.6253], ["Se", "1a", 0, 0, 0]], "relaxed_in": "r²SCAN", "starting_structure": "a calculated one from the Materials Project"}, "values": {"filled_shells": {"Tb 5d": {"electrons_per_atom": 1.4, "centre_eV": -3.45, "lower_mark_eV": -6.0, "upper_mark_eV": -1.5}, "O 2p": {"electrons_per_atom": 4.9, "centre_eV": -3.36, "lower_mark_eV": -4.4, "upper_mark_eV": -1.9}, "Se 4p": {"electrons_per_atom": 4.7, "centre_eV": -1.81, "lower_mark_eV": -3.6, "upper_mark_eV": -0.7}}, "shares_within_0.3_eV_of_the_valence_band_top_percent": {"Se 4p": 83, "O 2p": 8, "Tb 5d": 7, "the rest": 1}, "shares_within_0.3_eV_of_the_conduction_band_bottom_percent": {"Tb 5d": 86, "O 2p": 9, "Se 4p": 1, "the rest": 5}, "shares_of_the_highest_filled_state_percent": {"Se 4p": 87, "O 2p": 8, "Tb 5d": 3, "the rest": 1}, "shares_of_the_lowest_empty_state_percent": {"Tb 5d": 89, "O 2p": 7, "the rest": 4}}, "ground_state": {"method": "r²SCAN", "program": "our DFT code", "energy_above_hull_meV_per_atom": 0, "magnetic_order_without_4f_moments": "none"}, "run_times": {"this_property": ["Our DFT code, r²SCAN single point with density of states (5 atoms, 256 k-points, 2,312-point k-mesh for the density of states): 21 s on 4 vCPUs (Intel Xeon)."]}}